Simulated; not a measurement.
{"material": "amorphous SiO₂/largely crystalline HfO₂ with an oxide layer of 50% Ga and 50% In, at 10.9×10¹⁴ cations/cm²", "family": "thinner and thicker dipole layers between amorphous silica and largely crystalline hafnia", "design": {"dopant": "In", "codopant": "Ga", "share": 50, "cations": 12}, "added_cations_1e14_per_cm2": {"Ga": 5.44, "In": 5.44}, "method": "Learned potentials made this structure. NEP89 quenched the two films, and PET-MAD relaxed them, and then, with every mass set to 25 u, melted the middle of the stack at 5000 K, held it at 3200 K for 4.5 ps, cooled it to 1400 K in 9 ps and then to 100 K, and relaxed it. r²SCAN at 500 eV (PAW, Γ point, dipole correction) then relaxed it for up to 12 steps, towards 0.12 eV/Å. Atoms tagged 0 stayed where the potentials put them, and those tagged 2 moved as one body. The undoped stacks' and crystalline oxides' values were calculated beforehand in the DFT code, with the same PAW files. A threshold shift is the vacuum step of a blank, which is the same stack with a layer of HfO₂, less this stack's. The blank's layer has as many cations as this one. What HSE06 adds to the blank is taken from a blank with eight. No cell was tested for whether bonds still join the silica to the hafnia.", "check_against_measurements": "At this dose the method failed its check. With La, Al and Y, mean shifts from the blank were 0.37 V off, where predicting no shift gives 0.29, though the three came out in the measured order. From the stack with no layer, which wasn't the check's zero, they were 0.20 V off. The measured values were interpolated or scaled from other doses, and the other elements and quantities are unchecked at this one. No measured shift was compared for Ga. No measured shift was compared for In.", "limits": "There is no silicon channel, gate metal or fixed charge, and the layer was put at the interface by hand. The potentials have no explicit long-range electrostatics. PET-MAD's energies favour large dipoles more than r²SCAN's do, so it probably exaggerates differences between layers. The slab's free faces can set its gap. The melt's height is fixed by an assumed volume for each oxide, which the added thickness mostly repeats.", "note": "This is one small glass. Its step scatters from glass to glass by 0.6 to 1.2 V, depending on the layer, so only the mean of many is a prediction. A state's shares are as the DFT code divides it among the atoms, and another division would give other shares.", "zero_of_the_shifts": "The blank only adds HfO₂ to HfO₂, which should shift nothing, yet its vacuum step lies 0.41 ± 0.05 V from that of the stack with no layer, for an unknown cause. So the zero of these shifts is unsure by about that much, and those from the blank were mostly more negative than the measured ones. This layer's mean shift is negative from the blank and positive from the stack with no layer, so the calculation doesn't show which way it moves a threshold.", "threshold_shift_of_all_cells_V": {"mean": -0.045, "standard_error": 0.074, "cells": 126, "mean_from_the_stack_with_no_layer": 0.359}, "r2SCAN": {"vacuum_step_hafnia_less_silica_eV": -1.929, "slab_gap_eV": 2.794, "highest_filled_state_shares": {"Si": 0.0, "O": 0.94, "Hf": 0.0, "In": 0.02, "Ga": 0.03}, "lowest_empty_state_shares": {"Si": 0.02, "O": 0.57, "Hf": 0.07, "In": 0.23, "Ga": 0.1}, "threshold_shift_V": 0.265, "largest_force_left_eV_per_angstrom": 0.117, "dopants": {"Ga": {"effective_coordination_number": 3.9, "oxygen_bond_angstrom": 1.855, "share_of_its_oxygens_on_Si": 0.21, "share_of_its_oxygens_on_Hf": 0.53}, "In": {"effective_coordination_number": 5.42, "oxygen_bond_angstrom": 2.174, "share_of_its_oxygens_on_Si": 0.33, "share_of_its_oxygens_on_Hf": 0.6}}, "Si_O_Si_bridges": 42, "oxygens_on_one_Si": 12, "O_O_bonds": 0}, "structure_from_the_learned_potentials": {"cell_angstrom": [10.5, 10.5, 30.0], "elements": "Si O O Si O O O O O O O O O O Si O O O O Si O Si O Si O O O Si O O Si O Si Si O O O O O Si O O Si Si Si Si Si O O O O O O Si Si O O O Si Si Si Si O O O O O O Si Si O O O O O Hf O O Hf Hf O O O Hf Hf O Hf O Hf O O Hf O O O O O O O O O O Hf Hf O Hf O Hf Hf Hf O O Hf O O O O O O O O Hf O O O O O O Hf O O Hf O Hf Hf O Hf O Hf Hf Hf O O O O In O O O In Ga O O O O Ga O Ga Ga O In O In O Ga Ga In O O O O O In O", "tags": "011000001100101101111111010100100110011011101011111001101100001100000110122221121212221222111222221221211121111121112211121121211222111122212122111111111111111111111111111111", "positions_angstrom": [[5.218, 5.362, 8.004], [0.407, 4.521, 9.516], [8.34, 3.673, 9.413], [4.324, 3.213, 6.116], [1.137, 1.319, 5.931], [6.629, 0.207, 6.134], [0.399, 10.289, 8.086], [4.559, 6.758, 7.446], [5.158, 2.602, 10.352], [1.924, 2.782, 10.569], [2.836, 3.386, 5.474], [2.194, 7.564, 6.661], [0.76, 8.416, 10.181], [7.838, 1.337, 8.251], [1.017, 3.051, 9.242], [8.911, 6.085, 10.209], [4.456, 1.588, 6.244], [8.972, 9.43, 9.545], [4.346, 9.861, 14.7], [6.324, 4.336, 13.581], [5.435, 5.246, 9.602], [4.396, 9.815, 9.396], [5.443, 8.961, 10.29], [6.933, 2.529, 15.805], [0.028, 6.51, 5.513], [7.662, 9.349, 11.756], [10.154, 7.907, 7.666], [0.58, 8.749, 11.798], [5.563, 3.87, 5.239], [4.366, 4.037, 7.538], [4.562, 1.375, 11.238], [4.326, 9.26, 6.293], [7.028, 4.199, 5.941], [9.362, 4.955, 9.16], [10.155, 10.101, 11.817], [3.38, 8.829, 8.658], [7.637, 2.713, 6.15], [5.529, 8.402, 12.859], [5.422, 1.843, 15.701], [1.472, 2.885, 6.21], [3.702, 4.524, 11.396], [5.685, 7.576, 15.361], [5.57, 8.93, 14.399], [0.607, 7.782, 6.343], [2.658, 3.378, 11.87], [0.201, 0.11, 6.464], [8.782, 10.196, 10.965], [9.755, 3.7, 12.485], [6.332, 4.25, 11.946], [4.859, 4.227, 14.19], [6.977, 9.696, 14.611], [1.792, 2.91, 7.802], [9.182, 0.542, 6.153], [5.186, 4.184, 10.793], [8.672, 2.089, 9.413], [9.522, 5.233, 7.563], [5.65, 0.462, 11.991], [3.624, 2.087, 12.386], [10.381, 8.952, 8.899], [7.81, 1.194, 6.649], [5.103, 0.162, 6.686], [3.623, 8.076, 7.232], [10.278, 2.016, 9.192], [8.324, 1.235, 10.749], [5.194, 0.178, 8.293], [0.514, 9.245, 5.629], [6.644, 5.122, 7.236], [0.252, 3.848, 5.737], [9.777, 5.136, 5.975], [6.068, 9.397, 11.712], [3.647, 0.393, 10.342], [8.309, 4.967, 5.254], [6.937, 9.044, 20.987], [5.384, 8.492, 22.936], [5.385, 5.773, 22.751], [1.887, 7.028, 24.333], [1.886, 5.774, 22.751], [0.706, 1.237, 17.533], [8.911, 7.322, 17.764], [5.382, 1.772, 24.325], [7.122, 1.301, 20.989], [3.632, 0.479, 24.689], [4.932, 3.72, 19.138], [7.133, 9.61, 23.222], [0.134, 4.365, 23.239], [1.881, 3.247, 22.943], [1.649, 7.497, 17.52], [7.13, 2.919, 24.759], [8.88, 1.772, 24.327], [8.883, 3.25, 22.946], [8.99, 3.538, 19.098], [4.748, 2.378, 17.57], [3.588, 1.556, 20.681], [7.133, 8.174, 24.755], [1.877, 0.524, 22.738], [8.888, 5.778, 22.758], [8.88, 0.525, 22.738], [1.886, 8.494, 22.935], [1.744, 3.742, 19.005], [0.131, 2.919, 24.76], [5.382, 0.521, 22.737], [2.121, 9.022, 19.034], [3.633, 4.362, 23.232], [1.939, 8.049, 20.847], [0.159, 4.066, 21.144], [5.426, 2.37, 20.799], [3.635, 8.176, 24.754], [3.556, 5.268, 19.529], [7.065, 10.294, 19.427], [1.969, 2.582, 20.91], [5.533, 6.291, 19.334], [10.396, 8.663, 17.906], [5.384, 7.026, 24.334], [6.645, 3.457, 17.132], [3.465, 4.076, 21.183], [5.787, 1.255, 18.953], [7.13, 0.478, 24.694], [3.637, 5.731, 24.706], [3.589, 6.728, 20.863], [8.804, 7.74, 15.562], [3.246, 6.129, 17.716], [3.634, 9.61, 23.218], [7.043, 3.843, 20.958], [3.683, 9.175, 21.16], [7.134, 5.731, 24.712], [5.213, 8.946, 18.924], [8.884, 8.497, 22.944], [0.329, 9.216, 21.044], [10.395, 5.018, 19.381], [5.384, 3.246, 22.94], [0.142, 5.732, 24.715], [1.88, 1.772, 24.326], [7.744, 9.136, 17.745], [5.241, 7.911, 20.769], [8.344, 9.974, 15.93], [1.387, 6.481, 19.629], [0.135, 9.612, 23.22], [0.129, 0.477, 24.695], [8.886, 7.029, 24.34], [8.892, 2.281, 20.693], [7.133, 4.364, 23.237], [10.116, 10.202, 15.13], [3.631, 2.92, 24.755], [0.138, 8.175, 24.754], [0.027, 6.06, 17.457], [5.068, 7.252, 17.375], [7.131, 6.259, 17.107], [1.942, 8.93, 12.596], [0.414, 3.046, 15.669], [0.273, 10.367, 19.184], [3.656, 9.798, 18.264], [7.283, 3.277, 14.411], [8.033, 1.406, 16.152], [3.394, 0.98, 17.847], [2.134, 1.007, 14.81], [1.565, 2.866, 17.331], [1.984, 3.705, 13.302], [0.21, 3.902, 14.007], [7.308, 6.617, 15.281], [3.397, 8.562, 16.9], [2.392, 9.458, 14.516], [8.719, 6.208, 19.408], [9.13, 5.615, 12.203], [3.176, 3.307, 16.585], [10.386, 7.313, 14.512], [0.501, 1.174, 15.65], [7.072, 4.708, 18.947], [7.215, 5.745, 13.712], [8.835, 0.65, 19.32], [0.338, 1.54, 20.528], [10.006, 5.573, 14.347], [1.336, 7.857, 15.468], [3.571, 2.589, 14.6], [10.201, 7.576, 12.637]]}, "structure_after_r2SCAN": {"cell_angstrom": [10.5, 10.5, 30.0], "elements": "Si O O Si O O O O O O O O O O Si O O O O Si O Si O Si O O O Si O O Si O Si Si O O O O O Si O O Si Si Si Si Si O O O O O O Si Si O O O Si Si Si Si O O O O O O Si Si O O O O O Hf O O Hf Hf O O O Hf Hf O Hf O Hf O O Hf O O O O O O O O O O Hf Hf O Hf O Hf Hf Hf O O Hf O O O O O O O O Hf O O O O O O Hf O O Hf O Hf Hf O Hf O Hf Hf Hf O O O O In O O O In Ga O O O O Ga O Ga Ga O In O In O Ga Ga In O O O O O In O", "tags": "011000001100101101111111010100100110011011101011111001101100001100000110122221121212221222111222221221211121111121112211121121211222111122212122111111111111111111111111111111", "positions_angstrom": [[5.218, 5.362, 8.004], [0.394, 4.542, 9.517], [8.32, 3.715, 9.409], [4.324, 3.213, 6.116], [1.137, 1.319, 5.931], [6.629, 0.207, 6.134], [0.399, 10.289, 8.086], [4.559, 6.758, 7.446], [5.127, 2.671, 10.336], [1.904, 2.781, 10.53], [2.836, 3.386, 5.474], [2.194, 7.564, 6.661], [0.774, 8.449, 10.179], [7.838, 1.337, 8.251], [0.992, 3.07, 9.217], [8.893, 6.166, 10.137], [4.456, 1.588, 6.244], [8.974, 9.446, 9.54], [4.234, 10.229, 14.447], [6.214, 4.504, 13.562], [5.429, 5.299, 9.596], [4.383, 9.831, 9.391], [5.453, 8.994, 10.274], [6.791, 2.785, 15.809], [0.028, 6.51, 5.513], [7.682, 9.416, 11.743], [10.154, 7.907, 7.666], [0.576, 8.846, 11.776], [5.563, 3.87, 5.239], [4.366, 4.037, 7.538], [4.533, 1.435, 11.207], [4.326, 9.26, 6.293], [7.028, 4.199, 5.941], [9.352, 4.984, 9.153], [10.187, 10.22, 11.751], [3.38, 8.829, 8.658], [7.637, 2.713, 6.15], [5.535, 8.554, 12.853], [5.287, 2.076, 15.728], [1.472, 2.885, 6.21], [3.645, 4.583, 11.341], [5.508, 7.969, 15.335], [5.467, 9.278, 14.301], [0.607, 7.782, 6.343], [2.608, 3.431, 11.814], [0.201, 0.11, 6.464], [8.794, 10.261, 10.935], [9.675, 3.866, 12.409], [6.278, 4.366, 11.935], [4.739, 4.364, 14.134], [6.851, 10.066, 14.549], [1.792, 2.91, 7.802], [9.182, 0.542, 6.153], [5.142, 4.248, 10.78], [8.651, 2.132, 9.393], [9.522, 5.233, 7.563], [5.669, 0.552, 11.919], [3.591, 2.158, 12.354], [10.381, 8.952, 8.899], [7.81, 1.194, 6.649], [5.103, 0.162, 6.686], [3.623, 8.076, 7.232], [10.251, 2.045, 9.149], [8.312, 1.29, 10.737], [5.194, 0.178, 8.293], [0.514, 9.245, 5.629], [6.644, 5.122, 7.236], [0.252, 3.848, 5.737], [9.777, 5.136, 5.975], [6.091, 9.487, 11.665], [3.632, 0.419, 10.33], [8.309, 4.967, 5.254], [6.65, 9.518, 20.867], [5.105, 8.991, 22.81], [5.106, 6.272, 22.626], [1.608, 7.526, 24.207], [1.607, 6.273, 22.626], [0.483, 1.531, 17.452], [8.658, 7.692, 17.675], [5.103, 2.271, 24.199], [6.846, 1.742, 20.884], [3.353, 0.978, 24.564], [4.698, 4.19, 19.025], [6.854, 10.108, 23.096], [-0.145, 4.864, 23.113], [1.602, 3.746, 22.817], [1.384, 7.882, 17.42], [6.851, 3.418, 24.633], [8.602, 2.271, 24.202], [8.604, 3.749, 22.82], [8.735, 3.94, 18.999], [4.535, 2.836, 17.476], [3.32, 2.023, 20.593], [6.854, 8.672, 24.629], [1.598, 1.022, 22.612], [8.608, 6.277, 22.632], [8.601, 1.024, 22.613], [1.606, 8.993, 22.809], [1.499, 4.118, 18.864], [-0.148, 3.417, 24.635], [5.103, 1.02, 22.612], [1.865, 9.399, 18.916], [3.354, 4.861, 23.106], [1.674, 8.462, 20.747], [-0.074, 4.536, 21.03], [5.158, 2.814, 20.706], [3.356, 8.674, 24.628], [3.312, 5.735, 19.428], [6.789, 10.726, 19.286], [1.687, 3.034, 20.799], [5.286, 6.76, 19.273], [10.113, 9.089, 17.745], [5.105, 7.524, 24.208], [6.46, 3.808, 17.051], [3.189, 4.543, 21.062], [5.497, 1.683, 18.872], [6.851, 0.976, 24.568], [3.358, 6.229, 24.58], [3.33, 7.181, 20.777], [8.586, 7.995, 15.471], [3.05, 6.622, 17.609], [3.355, 10.109, 23.092], [6.774, 4.297, 20.851], [3.392, 9.629, 21.044], [6.856, 6.23, 24.586], [4.89, 9.398, 18.793], [8.606, 8.995, 22.818], [0.054, 9.638, 20.927], [10.167, 5.387, 19.223], [5.105, 3.745, 22.814], [-0.137, 6.23, 24.589], [1.601, 2.271, 24.2], [7.466, 9.469, 17.681], [4.963, 8.374, 20.672], [8.211, 10.275, 15.874], [1.163, 6.872, 19.51], [-0.144, 10.111, 23.094], [-0.15, 0.976, 24.569], [8.608, 7.528, 24.214], [8.612, 2.703, 20.601], [6.854, 4.863, 23.111], [9.929, 10.508, 14.996], [3.352, 3.418, 24.629], [-0.141, 8.674, 24.628], [-0.21, 6.454, 17.355], [4.844, 7.752, 17.312], [6.896, 6.604, 17.064], [1.904, 9.017, 12.625], [0.276, 3.283, 15.582], [-0.022, 10.764, 19.095], [3.331, 10.27, 18.128], [7.178, 3.452, 14.387], [7.875, 1.675, 16.234], [3.108, 1.487, 17.81], [2.015, 1.205, 14.819], [1.426, 3.12, 17.238], [1.898, 3.792, 13.221], [0.128, 4.095, 13.917], [7.06, 6.894, 15.225], [3.083, 9.079, 16.702], [2.305, 9.652, 14.536], [8.506, 6.604, 19.322], [9.049, 5.773, 12.136], [2.984, 3.684, 16.442], [10.182, 7.503, 14.448], [0.356, 1.421, 15.567], [6.826, 5.139, 18.84], [7.032, 5.944, 13.714], [8.557, 1.066, 19.235], [0.058, 1.979, 20.432], [9.872, 5.748, 14.274], [1.098, 8.1, 15.399], [3.464, 2.727, 14.54], [10.104, 7.726, 12.573]]}, "run_times": ["melt and quench of 2 cells with the learned potential PET-MAD, 64 runs (174 atoms): 2,272 to 5,808 s each on 4 vCPUs (AMD EPYC, Intel Xeon).", "r²SCAN relaxation, 127 runs (174 atoms): 98 to 1,355 s each on 16 vCPUs (AMD EPYC, Intel Xeon).", "HSE06 single point, 4 runs (174 atoms): 565 to 763 s each on 16 vCPUs (AMD EPYC)."]}